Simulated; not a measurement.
{"formula": "C11H10CrO3", "space_group": "P2_1/m", "property": "Bader charges", "method": {"name": "r²SCAN+rVV10, with Bader's analysis of the density", "program": "our DFT code", "known_error": "In our tests on over 100 crystals, our DFT code's and VASP's mean charges of an element differed by 0.01 e in the median, and by about 0.3 e at most, in perchlorates, where our DFT code's match a calculation with all the electrons."}, "notes": ["Sites are numbered by element in the order of the structure's list, and are given only where an element's atoms differ by 0.05 e or more.", "A Bader charge is not an oxidation state: in a salt it's usually smaller, and in an alloy it also counts how the atoms share the space.", "Our own script averages the atoms' charges, and gives any maximum of the density on a bond between two like atoms of a non-metal or metalloid to those atoms.", "The remaining notes are on the crystal's structure and ground state.", "In a crystal of molecules, the gap in r²SCAN+rVV10 was typically 35 to 45% narrower than by G₀W₀ in our tests."], "values": {"mean_charges_e": {"Cr": 1.18, "H": 0.07, "C": 0.17, "O": -1.23}, "charges_of_unlike_sites_e": {"H1": 0.11, "H2": 0.1, "H3": 0.04, "H4": 0.11, "H5": 0.05, "H6": 0.05, "C1": -0.14, "C2": -0.11, "C3": 0.86, "C4": -0.08, "C5": -0.13, "C6": 0.0, "C7": 0.82}, "mean_basin_volumes_Å3": {"Cr": 8.8, "H": 6.5, "C": 10.2, "O": 20.2}}, "structure": {"cell": {"a": 5.987, "b": 12.595, "c": 6.636, "beta": 98.72}, "sites": [["Cr", "2e", 0.0681, 0.25, 0.0038], ["H", "2e", 0.3884, 0.25, 0.4048], ["H", "2e", 0.5884, 0.25, 0.0751], ["H", "4f", 0.1621, 0.5122, 0.2258], ["H", "4f", 0.2147, 0.5789, 0.8447], ["H", "4f", 0.2004, 0.0217, 0.4873], ["H", "4f", 0.4055, 0.0588, 0.3369], ["C", "2e", 0.2122, 0.25, 0.3366], ["C", "2e", 0.7613, 0.25, 0.1512], ["C", "2e", 0.8719, 0.25, 0.7654], ["C", "4f", 0.1015, 0.1519, 0.289], ["C", "4f", 0.1274, 0.6528, 0.8028], ["C", "4f", 0.2244, 0.0494, 0.336], ["C", "4f", 0.2425, 0.1518, 0.9032], ["O", "2e", 0.7415, 0.25, 0.6174], ["O", "4f", 0.3624, 0.0912, 0.8412]], "relaxed_in": "r²SCAN+rVV10", "starting_structure": "a measured one from the Crystallography Open Database"}, "ground_state": {"method": "r²SCAN+rVV10", "program": "our DFT code", "energy_above_hull_meV_per_atom": 266, "magnetic_order": "none"}, "notes_on_the_results": {"notes": ["The remaining notes are on the crystal's structure and ground state.", "Its volume ends 5% smaller than in the measured structure from which it began. The calculation leaves out thermal and zero-point expansion."]}, "run_times": {"this_property": ["Our DFT code, r²SCAN+rVV10 single point with Bader charges (50 atoms, 80 k-points): 17 s on 16 vCPUs (AMD EPYC)."]}}